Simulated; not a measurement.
{"formula": "Rh2Cu5", "space_group": "C2/c", "property": "electric field gradients and quadrupole couplings", "method": {"name": "r²SCAN", "program": "dft", "known_error": "In our tests on 74 crystals, 83 quadrupole couplings of various elements lay typically 10% from the measured ones, and within 25% four times in five, though small ones can be far off."}, "notes": ["The gradients are for atoms at rest. Vzz is the tensor's principal value of largest size. A coupling is the size of eQVzz/h, for the isotope's tabulated quadrupole moment Q (Stone, IAEA, INDC(NDS)-0833, 2021). A site's number counts its element's sites in the structure's order."], "caution": "Some of these results are doubtful; see the notes after them.", "values": {"sites": {"Rh": {"Vzz_1e21_V_per_m2": 3.33, "asymmetry": 0.56}, "Cu1": {"Vzz_1e21_V_per_m2": 1.78, "asymmetry": 0.07, "Vzz_axis": "at 65° to its shortest bond (to Rh)", "isotope": "63Cu", "quadrupole_coupling_size_MHz": 9.48, "highest_NQR_line_MHz": 4.75}, "Cu2": {"Vzz_1e21_V_per_m2": 0.87, "asymmetry": 0.99, "isotope": "63Cu", "quadrupole_coupling_size_MHz": 4.62, "highest_NQR_line_MHz": 2.66}, "Cu3": {"Vzz_1e21_V_per_m2": -1.25, "asymmetry": 0.42, "Vzz_axis": "towards a neighbouring Rh", "isotope": "63Cu", "quadrupole_coupling_size_MHz": 6.63, "highest_NQR_line_MHz": 3.41}}}, "structure": {"cell": {"a": 11.435, "b": 4.451, "c": 6.752, "beta": 93.27}, "sites": [["Rh", "8f", 0.0727, 0.171, 0.1088], ["Cu", "4e", 0, 0.6667, 0.25], ["Cu", "8f", 0.147, 0.334, 0.4664], ["Cu", "8f", 0.2147, 0.1704, 0.8192]], "relaxed_in": "r²SCAN", "starting_structure": "a calculated one from the Alexandria database"}, "ground_state": {"method": "r²SCAN", "program": "dft", "energy_above_hull_meV_per_atom": 61, "magnetic_order": "none"}, "notes_on_the_results": {"notes": ["By Löwdin's projections, Cu1's d orbitals hold 9.72 electrons, and dxy + dx²−y² − (dxz + dyz)/2 − dz² is −0.01, with z along the axis of Vzz; Cu2's d orbitals hold 9.76 electrons, and dxy + dx²−y² − (dxz + dyz)/2 − dz² is 0.00, with z along the axis of Vzz; Cu3's d orbitals hold 9.76 electrons, and dxy + dx²−y² − (dxz + dyz)/2 − dz² is +0.02, with z along the axis of Vzz. These counts move charge from anions to cations, so they compare only between sites with like neighbours, and to about 0.03 electron. A positive imbalance makes Vzz more positive, but uneven p orbitals, which aren't counted, often outweigh it.", "At Rh, a coarser mesh of k-points may change the gradient by up to a quarter, or by 0.04 × 10²¹ V/m² where it is small.", "Where the asymmetry is near 1, Vzz's sign and axis say little."]}, "run_times": {"this_property": ["r²SCAN single point with electric field gradients, 2 runs (14 atoms): 45 s (576 k-points) and 92 s (1,120 k-points) on 16 vCPUs (Intel Xeon).", "r²SCAN single point (14 atoms, 576 k-points): 21 s on 16 vCPUs (AMD EPYC).", "Together these used 42 vCPU-minutes."]}}